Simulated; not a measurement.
{"formula": "BaH2TeO2F4", "space_group": "Pmn2_1", "property": "piezoelectric response", "method": {"name": "r²SCAN, from the Berry phases and stresses of strained cells, the Born charges and the vibrations at Γ, at 0 K", "program": "dft", "known_error": "In our tests of r²SCAN on three crystals like wurtzite, d₃₃ was 2 to 20% from the measured one, and a soft crystal's coefficients, or those whose electrons' and atoms' parts largely cancel, can be much further off."}, "notes": ["The H nuclei's zero-point motion is left out, and can change the response greatly where a hydrogen bond is short or a group of atoms turns easily.", "The coefficients are the independent ones of one domain, in Voigt's notation, with x along a and y in the plane of a and b. e is for a held strain, and d for a free crystal. Both change sign in the inverted crystal.", "The values leave out spin–orbit coupling.", "The remaining notes are on the crystal's structure and ground state.", "The gap in r²SCAN is typically 20 to 30% too narrow, by our tests.", "With spin–orbit coupling a gap in r²SCAN is usually too narrow, so it needn't be nearer the real one than the gap without."], "caution": "The crystal's structure or ground state is in some doubt; see the notes after the results.", "structure": {"cell": {"a": 8.236, "b": 7.057, "c": 4.697}, "sites": [["Ba", "2a", 0, -0.1439, 0], ["H", "4b", 0.2075, 0.4564, -0.0607], ["Te", "2a", 0, 0.3604, 0.3103], ["O", "4b", 0.1695, 0.5139, 0.1167], ["F", "2a", 0, 0.2376, -0.0657], ["F", "2a", 0, 0.6922, 0.5092], ["F", "4b", 0.1699, 0.1314, 0.3455]], "relaxed_in": "r²SCAN", "starting_structure": "a calculated one from the Open Quantum Materials Database"}, "values": {"largest_longitudinal_e_C_per_m2": 0.3, "largest_longitudinal_d_pC_per_N": 11.4, "largest_shear_d_pC_per_N": 24.8, "size_of_hydrostatic_d_pC_per_N": 2.5, "largest_longitudinal_g_mV_m_per_N": 104, "largest_thickness_coupling_k2_percent": 1.5, "largest_shear_thickness_coupling_k2_percent": 4.1, "largest_clamped_film_e31f_C_per_m2": 0.41, "largest_harvesting_figure_GPa": 2.7, "e_C_per_m2": {"e15": 0.18, "e24": -0.22, "e31": -0.01, "e32": -0.38, "e33": 0.07}, "d_pC_per_N": {"d15": 10.7, "d24": -24.8, "d31": 0.3, "d32": -6.3, "d33": 3.6}, "elastic_constants_GPa": {"C11": 71.7, "C12": 16.7, "C13": 20.2, "C22": 76.4, "C23": 28.6, "C33": 67.9, "C44": 8.8, "C55": 16.5, "C66": 12.9}}, "ground_state": {"method": "r²SCAN", "program": "dft", "energy_above_hull_meV_per_atom": 38, "magnetic_order": "none"}, "notes_on_the_results": {"notes": ["The longitudinal e is largest in size along (x, y, z) = (0.00, 0.83, 0.56), at −0.30 C/m². Of that, 0.00 comes from the electrons with the atoms held, and −0.30 from the atoms' shifts.", "A plate's most nearly longitudinal thickness vibration has a coupling k² of up to 1.5%, with the plate's normal along (x, y, z) = (0.00, 0.77, 0.64). Along it, the static permittivity with the cell held is 11.3, and the stiffness against stretching is 60 GPa. A shear thickness vibration's k² is up to 4.1%, with the normal along b. Its motion is along (x, y, z) = (0.00, 0.00, 1.00), with an e of 0.22 C/m² in size and a stiffness at zero field of 8.8 GPa. The static permittivity along that normal is 14.4.", "In a film that its substrate holds in the plane, the transverse coefficient e₃₁,f, which is the charge on its faces for a stretch in the plane, is up to 0.41 C/m² in size, with the film's normal along c. With that normal, e₃₁,f is −0.41 C/m² for a stretch along (x, y, z) = (0.00, 1.00, 0.00), against −0.03 for one across that. Of the −0.41, −0.26 comes from the electrons with the atoms held, and −0.15 from the atoms' shifts, to which the vibration at 233 cm⁻¹ (74% F and 12% Te, by kinetic energy) gives −0.34. The harvesting figure e₃₁,f²/ε is up to 2.7 GPa, with the normal along c, where the film's relative permittivity is 6.9.", "In size, the largest longitudinal d is 11.4 pC/N, along (x, y, z) = (0.00, 0.84, 0.55). The largest voltage coefficient g of a plate with electrodes on its faces, which is d over the free crystal's permittivity, both along its normal, is 104 mV m/N, along (x, y, z) = (0.00, 0.79, 0.62). The largest shear coefficient of any cut is 24.8 pC/N in size, with the field along b, and the shear in a plane that contains the field. The hydrostatic coefficient, which is the polarisation that an equal pressure on all sides gives, is 2.5 pC/N in size. For a field along the polar axis, in whichever sense gives the larger result, the least of the three principal strain coefficients is −3.6 pC/N.", "The remaining notes are on the crystal's structure and ground state.", "The crystal's relaxation moved far from the starting structure."]}, "run_times": {"this_property": ["r²SCAN DFPT Γ-point phonons, permittivity and Born charges with their ground state (20 atoms, 54 k-points, further k-points of its own for the field's response): 50 s on 16 vCPUs (AMD EPYC).", "r²SCAN single point with Berry-phase polarisation, 7 runs (20 atoms, 72 k-points): 45 to 54 s each on 4 vCPUs (Intel Xeon), summing to 5.8 min.", "Together these used 36 vCPU-minutes."]}}